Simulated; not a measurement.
{"formula": "Mn3Sb", "space_group": "Pm-3m", "property": "phonon-limited electrical resistivity", "method": {"name": "Harmonic phonons and their coupling to each spin's electrons by linear response in PBEsol, without spin–orbit coupling, and then the Boltzmann equation with the spins held in the ground state's order, whose result our own script scales to the converged plasma energies", "program": "dft", "known_error": "It leaves out magnons and disorder of the spins, and in our tests it gave 0.24 to 0.79 times the measured resistivities of seven magnets that are ordered at 300 K, and Fe's current a polarisation of 21%, against 77% measured in a film (arXiv:2412.20531)."}, "notes": ["The mesh of phonons stands for a supercell 11 Å wide.", "The resistivity that is given without an axis is the inverse of the conductivity's mean over directions, any mean free path is a mean too, and each plasma energy a root mean square.", "Magnons and disorder of the spins are left out. They add to the resistivity and mix the two spins' currents, the more so the nearer the ordering temperature is, which isn't calculated here.", "A magnet's phonons are interpolated plainly, with no correction from the mesh for the Fermi surface, which can put λ a fifth or more off.", "These numbers are for spins that are held in order, which can itself make directions differ. If the real crystal orders only below 300 K, or not at all, then at 300 K its current isn't polarised, and any disordered moments may scatter more than the phonons do.", "It's in PBEsol since we don't run r²SCAN's linear response on magnets.", "The remaining notes are on the crystal's structure and ground state.", "r²SCAN can give a metal moments that are too large, or that the real one lacks, and can choose the wrong order.", "r²SCAN's large moments on Mn made several metals' volumes over 5% too large in our tests."], "caution": "Some of these results are doubtful; see the notes after them.", "structure": {"cell": {"a": 4.022}, "sites": [["Mn", "3c", 0, 0.5, 0.5], ["Sb", "1a", 0, 0, 0]], "relaxed_in": "r²SCAN", "starting_structure": "a calculated one from the Materials Project"}, "values": {"resistivity_300K_microohm_cm": 33, "resistivity_by_axis_300K_microohm_cm": {"a": 37, "c": 27}, "current_weighted_mean_free_path_300K_nm": 4.3, "currents_spin_polarisation_towards_the_majority_percent": 8, "largest_size_of_that_polarisation_along_any_direction_percent": 69, "carriers_by_spin": {"majority": {"plasma_energy_eV": 2.9, "states_at_fermi_level_per_eV_per_atom": 0.44, "electron_phonon_coupling_lambda": 0.44, "transport_electron_phonon_coupling": 0.44}, "minority": {"plasma_energy_eV": 2.6, "states_at_fermi_level_per_eV_per_atom": 0.44, "electron_phonon_coupling_lambda": 0.44, "transport_electron_phonon_coupling": 0.43}}}, "ground_state": {"method": "r²SCAN", "program": "dft", "energy_above_hull_meV_per_atom": 57, "magnetic_order": "ferrimagnetic"}, "notes_on_the_results": {"notes": ["The values aren't for the structure given, but for the one to which it relaxes again in PBEsol, where its volume is 15.4% smaller. The moments within its atoms' spheres are 34% below the ground state's, and its net moment is 1.88 μB per formula unit, against the ground state's 3.17.", "The current is shared between the spins by Ziman's formula, as if only phonons scattered, and no collision flipped a spin. Its polarisation is then +8% in the mean over directions, and runs from −34% to +69% with the direction.", "Any mean free path isn't scaled to the converged plasma energies, and its convergence wasn't checked. With an eighth of the points on the mesh for the Fermi surface, the resistivity differs by up to 2%. For a spin that carries much of the current, the density of states on the mesh for the Fermi surface is 5% below the converged one, so λ is probably about as much too low. The phonons' own mesh wasn't refined. The phonons were calculated directly at none of the wavevectors that would double the primitive cell, so an instability there could be missed.", "In PBEsol the crystal relaxed again to a volume 15% smaller than the ground state's. So a difference from a value for the structure given may be partly the structure's.", "The remaining notes are on the crystal's structure and ground state.", "The crystal lies 57 meV per atom above another structure of this formula, one built by analogy with a form of Mn₃As, in space group Cmcm.", "A non-collinear magnetic order, of which none was calculated, is likely to be lower.", "In its magnetic order, a distortion strains the crystal by up to 1.5%, which is averaged out in the structure that is given."]}, "run_times": {"this_property": ["PBEsol single point (4 atoms, 128 k-points, spin-polarised): 4 s on 4 vCPUs (Intel Xeon).", "PBEsol relaxation (4 atoms, 588 k-points, spin-polarised, 7 steps): 45 s on 4 vCPUs (Intel Xeon).", "PBEsol relaxation (4 atoms, 3,718 k-points, spin-polarised, 5 steps): 17 s on 16 vCPUs (Intel Xeon).", "PBEsol DFPT electron–phonon coupling with its ground state and Boltzmann resistivity (4 atoms, 9×9×9 k-mesh, 3×3×3 q-mesh, 22×22×22 fine k- and q-mesh, spin-polarised): 19 min on 60 vCPUs (Intel Xeon).", "Together these used 20 vCPU-hours."]}}